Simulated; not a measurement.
{"formula": "BaZrO3", "space_group": "Pm-3m", "property": "relaxed structure and ground state", "method": {"name": "optB88-vdW", "program": "VASP 6.6.1", "in_general": "The crystal is relaxed with density functional theory in VASP, a plane-wave PAW code, using optB88-vdW, a nonlocal van der Waals functional, with spin. DFT starts from a learned potential's guess (PET-MAD or PET-OMat) where that lies near the starting structure, and from the starting structure too where the guess goes far. A few collinear magnetic orders are tried wherever a moment survives, and the relaxation keeps the starting symmetry unless such an order lowers it. All this is at 0 K, for perfectly ordered crystals, without zero-point energy, spin–orbit coupling or a Hubbard U. VASP gives the energies, forces and stresses, and our own optimiser moves the atoms and the cell, with the stress corrected for the finite cutoff."}, "values": {"volume_Å3_per_atom": 14.99, "density_g_per_cm3": 6.13, "formation_energy_eV_per_atom": -3.62, "band_gap_eV": 3.25, "least_direct_gap_eV": 3.47, "magnetic_order": "none"}, "structure": {"cell": {"a": 4.216}, "sites": [["Ba", "1a", 0, 0, 0], ["Zr", "1b", 0.5, 0.5, 0.5], ["O", "3c", 0, 0.5, 0.5]], "relaxed_in": "optB88-vdW", "starting_structure": "a measured one from the Crystallography Open Database", "before_relaxation": {"space_group": "Pm-3m", "cell": {"a": 4.191}, "sites": [["Ba", "1a", 0, 0, 0], ["Zr", "1b", 0.5, 0.5, 0.5], ["O", "3c", 0, 0.5, 0.5]]}}, "measured": ["Measured at an unlisted temperature: a = 4.191 Å (Levin et al., Journal of Solid State Chemistry 175, 170, 2003; COD 1532743). The relaxed volume is 1.8% larger."], "notes_on_the_results": {"notes": ["Relaxed BaZrO₃: space group Pm-3m, 5 atoms in the primitive cell, 14.99 Å³ per atom, 6.13 g/cm³", "Neighbours: Ba has 12 O at 2.98 Å [BaO₁₂ cuboctahedron]. Zr has 6 O at 2.11 Å [ZrO₆ octahedron]. O has 2 Zr at 2.11 Å (180° apart) and 4 Ba at 2.98 Å. The shortest Ba–Zr distance is 3.65 Å.", "Formation energy: −3.620 eV per atom, from bcc Ba (space group Im-3m), hcp Zr (space group P6_3/mmc) and O₂ molecules.", "Magnetism: no moments survive from a start with parallel spins.", "Band gap (optB88-vdW): 3.25 eV, indirect, from R to Γ. The least direct gap is 3.47 eV, at Γ."]}, "run_times": {"this_calculation": ["VASP, optB88-vdW single point, 2 runs (5 atoms): 21 s (54 k-points, spin-polarised, light settings) and 25 s (256 k-points) on 16 vCPUs (AMD EPYC).", "The learned potential PET-OMat, finite-difference Hessian to precondition DFT's relaxation (5 atoms): 9 s on 4 vCPUs (AMD EPYC).", "VASP, optB88-vdW relaxation (5 atoms, 54 k-points, 2 steps): 22 s on 16 vCPUs (AMD EPYC).", "VASP, optB88-vdW single point with band energies (5 atoms, 128 k-points, bands at 52 k-points): 26 s on 16 vCPUs (AMD EPYC).", "Together these used 26 vCPU-minutes."]}}